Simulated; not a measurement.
{"formula": "BaZnCl4", "space_group": "Pbcn", "property": "surface energy and band edges", "of": {"face": "(0 1 0)", "termination": "2 Cl, with Zn at 1.12 Å beneath it as cut"}, "method": {"name": "r²SCAN+rVV10 on a slab, with HSE06 for the band edges that are marked so", "program": "dft", "known_error": "In our tests on ten faces, ionisation energies were on average 0.4 eV off in HSE06 and 0.8 in r²SCAN, and up to 1.1 and 1.7 too low (MgO), and seven faces' affinities 0.3 and 0.4 eV off on average, and up to 0.9 and 1.2; the surface energy is untested."}, "notes": ["The cut breaks 9.1 Ba–Cl (3.18 Å) bonds per nm², for the two new faces together.", "The slab is bare and stoichiometric. A learned potential (PET-OMat) chose its cut and starting positions, from which r²SCAN+rVV10 relaxed it, with its middle held. A reconstruction may have been missed.", "The remaining notes are on the crystal's structure and ground state.", "The gap of a halide in r²SCAN+rVV10 is typically 25 to 35% too narrow, by our tests."], "values": {"surface_energy_J_per_m2": 0.34, "ionisation_energy_eV": 7.89, "electron_affinity_eV": 2.51, "ionisation_energy_hse06_eV": 8.5, "electron_affinity_hse06_eV": 2.25, "gap_at_face_eV": 5.37, "tensile_surface_stress_averaged_over_directions_N_per_m": 0.4, "outer_atoms_move_out_from_slab_middle_A": {"Cl": 0.03}}, "structure": {"cell": {"a": 6.487, "b": 15.28, "c": 6.755}, "sites": [["Ba", "4c", 0, 0.1291, 0.25], ["Zn", "4c", 0, 0.3897, 0.25], ["Cl", "8d", 0.1425, 0.299, 0.0189], ["Cl", "8d", 0.2458, 0.037, 0.9071]], "relaxed_in": "r²SCAN+rVV10", "starting_structure": "a measured one from the Crystallography Open Database", "slab": {"atoms": 48, "thickness_A": 30.6, "surface_cell": {"a": 6.49, "b": 6.75, "gamma": 90.0}}}, "ground_state": {"method": "r²SCAN+rVV10", "program": "dft", "energy_above_hull_meV_per_atom": 0, "magnetic_order": "none"}, "notes_on_the_results": {"notes": ["Another cut of this face gives 0.32 J/m²."]}, "run_times": {"this_property": ["The learned potential PET-OMat, first guess at the structure, which DFT may not use (24 atoms): 11 s on 4 vCPUs (Intel Xeon).", "The learned potential PET-OMat, screening and relaxations of candidate slabs, 3 runs (at most 128 atoms): from 45 s (1 face) to 7.5 min (14 faces) on 16 vCPUs, summing to 9.8 min.", "r²SCAN+rVV10 relaxation in a fixed cell, 9 runs (cell with vacuum): from 12 s (24 atoms, 9 k-points, 6 steps) to 70 s (72 atoms, 6 k-points, 5 steps) on 16 vCPUs, summing to 5.5 min.", "r²SCAN+rVV10 single point, 9 runs (cell with vacuum): from 9 s (24 atoms, 12 k-points) to 59 s (72 atoms, 8 k-points) on 16 vCPUs (AMD EPYC), summing to 3.8 min.", "r²SCAN+rVV10 single point, 6 runs (24 atoms): from 17 s (4 k-points, cell with vacuum) to 29 s (12 k-points, cell with vacuum) on 4 vCPUs, summing to 2.3 min.", "r²SCAN+rVV10 single point with band energies, 4 runs (cell with vacuum): from 40 s (48 atoms, 12 k-points, bands at 16 k-points) to 2.0 min (72 atoms, 8 k-points, bands at 14 k-points) on 16 vCPUs (AMD EPYC), summing to 5.4 min.", "r²SCAN+rVV10 single point with band energies, 2 runs (24 atoms, bands at 1 k-point): 24 s (8 k-points) and 27 s (12 k-points) on 4 vCPUs (Intel Xeon).", "HSE06 single point, 4 runs: from 16 s (24 atoms, 8 k-points) to 49 s (48 atoms, 2 k-points, cell with vacuum) on 16 vCPUs, summing to 2.2 min.", "Together these used 7.4 vCPU-hours.", "These runs were for 5 cuts of its faces together."]}}